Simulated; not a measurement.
{"formula": "SrAgGaGe2", "space_group": "I-4m2", "property": "plasma frequency and Fermi velocity", "method": {"name": "r²SCAN", "program": "The DFT code and BoltzTraP2 26.3.1", "known_error": "In our tests on 28 metals, its plasma frequencies missed the measured ones by 13% in the median and were mostly too high, most of all in the magnets Fe and FeSn, at 1.7 and 2.6 times the measured."}, "notes": ["BoltzTraP2 interpolated the bands from 2767 irreducible k-points. The sums over the Fermi surface are at 300 K, without spin–orbit coupling. The plasma frequency is Drude's, unscreened. All electrons are taken to have one mean free path λ, which isn't calculated. Correlations that make electrons heavier are left out."], "structure": {"cell": {"a": 4.511, "c": 10.633}, "sites": [["Sr", "2a", 0, 0, 0], ["Ag", "2c", 0, 0.5, 0.25], ["Ga", "2d", 0, 0.5, 0.75], ["Ge", "4e", 0, 0, 0.3831]], "relaxed_in": "r²SCAN", "starting_structure": "a calculated one from the Alexandria database"}, "values": {"plasma_frequency_eV": 3.15, "rms_fermi_velocity_1e5_m_per_s": 6.69, "resistivity_times_mean_free_path_1e-16_ohm_m2": 35.8, "lowest_plasma_frequency_eV": 3.15, "highest_plasma_frequency_eV": 3.16, "resistivity_times_mean_free_path_along_best_axis_1e-16_ohm_m2": 34.9, "resistivity_times_mean_free_path_along_worst_axis_1e-16_ohm_m2": 36.2}, "ground_state": {"method": "r²SCAN", "program": "dft", "energy_above_hull_meV_per_atom": 46, "magnetic_order": "none"}, "notes_on_the_results": {"notes": ["The plasma frequency is 3.15 eV in the ab plane and 3.16 along c, with a root mean square of 3.15. On their own k-mesh, these sums have 0.18 states per eV and atom at the Fermi level.", "The resistivity times λ is 36.2 × 10⁻¹⁶ Ω m² in the ab plane and 34.9 along c, with a harmonic mean of 35.8."]}, "run_times": {"this_property": ["r²SCAN single point with band energies, 7 runs (5 atoms, 400 k-points): from 16 s (bands at 66 k-points) to 27 s (bands at 320 k-points) on 4 vCPUs (AMD EPYC), summing to 2.7 min.", "r²SCAN single point with band energies, 2 runs (5 atoms, 400 k-points): 16 s (bands at 1,224 k-points) and 31 s (bands at 2,767 k-points) on 16 vCPUs (AMD EPYC).", "BoltzTraP2, band interpolation and Boltzmann transport, 5 runs (5 atoms): from 7 s (3 bands, 66 irreducible k-points) to 55 s (4 bands, 2,767 irreducible k-points) on 4 vCPUs (Intel Xeon), summing to 92 s.", "Together these used 29 vCPU-minutes."]}}